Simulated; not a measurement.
{"formula": "UOCl2", "space_group": "Pbam", "property": "magnetic ground state among collinear orders", "method": {"name": "r²SCAN+U (U = 1 eV on uranium)", "program": "dft", "known_error": "On oxides and halides of Ce and uranium we have tested it on only two measured magnets, which are too few to give its error."}, "notes": ["The moments are spins alone, and a site's is that within a sphere whose radius is about 0.4 of its atom's shortest bond.", "A label such as U1 counts that element's sites, in the structure's order.", "The values with spin–orbit coupling rest on a further run, with no atom moved and the spins started along c. All the others leave it out. A small change in an actinide's spin doesn't show that the coupling matters little.", "The moments on uranium are the spins alone, without the orbital moment, which opposes the spin and is usually as large or larger. The real moments on uranium, and their order, may be quite different, or they may vanish.", "In our tests on UO₂, CeO₂ and CeF₃, the gap in r²SCAN+U was about 1 to 3 eV too narrow (against the measured gaps in Chen and Kaltsoyannis, J. Phys. Chem. C 126, 11426, 2022; Lukens et al., Chemical Science, 2023; and Itoh et al., Journal of Luminescence, 2009)."], "caution": "Some of these results are doubtful; see the notes after them.", "structure": {"cell": {"a": 15.329, "b": 18.044, "c": 4.005}, "sites": [["U", "4g", 0.1683, 0.2487, 0], ["U", "4g", 0.2237, 0.4691, 0], ["U", "4h", 0.1534, 0.8304, 0.5], ["O", "4g", 0.2368, 0.8459, 0], ["O", "4h", 0.2213, 0.259, 0.5], ["O", "4h", 0.2244, 0.9381, 0.5], ["Cl", "4g", 0.0686, 0.9165, 0], ["Cl", "4g", 0.0757, 0.3804, 0], ["Cl", "4g", 0.1346, 0.7151, 0], ["Cl", "4g", 0.1745, 0.0957, 0], ["Cl", "4h", 0.0334, 0.2152, 0.5], ["Cl", "4h", 0.1285, 0.5423, 0.5]], "relaxed_in": "r²SCAN+U (U = 1 eV on uranium)", "starting_structure": "a measured one from the Crystallography Open Database"}, "values": {"magnetic_order": "ferromagnetic", "kind_of_order_is_decided_in_this_method": false, "net_moment_μB_per_formula_unit": 2.0, "magnetisation_T": 0.25, "site_moments_μB": {"U1": 1.64, "U2": 1.68, "U3": 1.68, "O2": -0.05, "O3": -0.05}, "with_spin_orbit": {"sizes_of_spin_moments_μB": {"U": 1.58}, "net_spin_moment_μB_per_formula_unit": 1.9}, "without_it_on_the_same_k_points": {"sizes_of_spin_moments_μB": {"U": 1.67}, "net_spin_moment_μB_per_formula_unit": 2.0}, "list_of_orders": [{"order": "parallel spins", "energy_meV_per_magnetic_atom": 0}, {"order": "spins opposed in none of the U1–U3 pairs at 3.69 Å, all of the U1–U2 pairs at 5.31 Å and none of the U1–U3 pairs at 5.51 Å", "energy_meV_per_magnetic_atom": 0.4}, {"order": "spins opposed in none of the U1–U3 pairs at 3.69 Å, half of the U1–U2 pairs at 5.31 Å and half of the U1–U3 pairs at 5.51 Å", "energy_meV_per_magnetic_atom": 0.4}]}, "ground_state": {"method": "r²SCAN+U", "program": "dft", "energy_above_hull_meV_per_atom": 0}, "notes_on_the_results": {"notes": ["By their coarse meshes of k-points, the list's energies can be several meV off.", "The lowest orders that were compared lie within 1 meV per magnetic atom of each other, so in this method the crystal would order only below about 10 K, if at all, unless other pairs of spins couple more strongly.", "The magnetic order is undecided, since the lowest states are too close to rank with confidence. One of them has opposed spins and no net moment, and the values are for another. The pairs that Cl bridges at over 140° are U–Cl–U at 5.31 Å (148°).", "This is the lowest state found from 46 collinear starts. The list's distances and energies, per U, are from rougher runs with fewer k-points, on the structure relaxed from parallel spins. With the full k-points, and relaxed only where that promised a gain, the best other state lies 0.3 meV per U higher. In the rougher runs, an opposed order at +1.9 meV per U has a gap in r²SCAN+U that is 0.06 eV wider than parallel spins'. The list leaves out further states, from +0.4 up.", "The electrons with a U may settle in several states, and this is the lowest that a search found in this cell."]}}